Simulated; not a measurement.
{"formula": "La2GeI2", "space_group": "R-3m", "property": "Seebeck coefficient against doping and temperature", "of": {"carriers": "electrons"}, "method": {"name": "Boltzmann equation at a constant relaxation time, on HSE06's bands with spin–orbit coupling, as our own script fitted them to its levels and r²SCAN's", "program": "The DFT code and BoltzTraP2 26.3.1", "known_error": "In our tests on 16 doped crystals with gaps under 1 eV in r²SCAN, it missed 66 measured coefficients by 20 μV/K in the median, and nine in ten by under 70. Our checks add no k-points between the lines that a note describes, so a value can occasionally be off by several times what they show, above all where many bands cross near an edge, as in a supercell."}, "notes": ["The undoped values hang on the gap, and the coefficient above all on the assumption that electrons and holes have the same relaxation time. At 300 K they hold only for a perfect crystal, since a real one's defects can outnumber so few carriers.", "Each mass is that of one parabolic band with as many electrons and the same conductivity or Seebeck coefficient. Those are of the electrons alone, and count the undoped crystal's own among them.", "While one sign of carrier conducts, the coefficient depends on how the relaxation time changes with energy, and not on its length. The second set of values has scattering in proportion to the density of states, which in doped crystals missed measurements by more, nearly always falling short, and sometimes had the wrong sign.", "The highest power factor is sought among the dopings of 10¹⁷ to 10²¹ per cm³ that give the coefficient the carriers' own sign, and leave the Fermi level within 0.5 eV of the gap.", "Doping only moves the Fermi level in the static crystal's bands, which is crude at 10²¹ per cm³. Phonon drag and polarons are left out, and whether the crystal can be so doped or so heated isn't calculated."], "caution": "Some of these results are doubtful; see the notes after them.", "structure": {"cell": {"a": 4.47, "c": 32.493}, "sites": [["La", "6c", 0, 0, 0.3851], ["Ge", "3a", 0, 0, 0], ["I", "6c", 0, 0, 0.2183]], "relaxed_in": "r²SCAN+rVV10", "starting_structure": "a measured one from the Crystallography Open Database"}, "values": {"net_doping_per_cm3": [1e+18, 1e+19, 1e+20, 1e+21], "seebeck_coefficient_microvolt_per_K": {"300 K": [-575, -377, -181, -31], "600 K": [-537, -437, -240, -63], "900 K": [-257, -353, -274, -90]}, "seebeck_coefficient_with_scattering_by_density_of_states_microvolt_per_K": {"300 K": [-561, -364, -172, -25], "600 K": [-545, -426, -230, -53], "900 K": [-362, -390, -263, -78]}, "seebeck_coefficient_by_axis_microvolt_per_K": {"a": {"300 K": [-575, -377, -181, -31], "600 K": [-539, -437, -240, -63], "900 K": [-259, -354, -274, -90]}, "c": {"300 K": [null, null, null, null], "600 K": [null, null, null, null], "900 K": [null, null, null, null]}}, "conductivity_over_relaxation_time_1e18_per_ohm_m_s": {"300 K": [0.069, 0.69, 6.7, 55], "600 K": [0.083, 0.64, 6.3, 53], "900 K": [0.62, 0.92, 5.9, 52]}, "conductivity_over_relaxation_time_by_axis_1e18_per_ohm_m_s": {"a": {"300 K": [0.1, 1.0, 10, 82], "600 K": [0.12, 0.96, 9.4, 80], "900 K": [0.93, 1.4, 8.9, 77]}, "c": {"300 K": [null, null, null, null], "600 K": [null, null, null, null], "900 K": [null, null, null, null]}}, "undoped_seebeck_coefficient_microvolt_per_K": {"300 K": -586, "600 K": -339, "900 K": -237}, "undoped_seebeck_coefficient_with_scattering_by_density_of_states_microvolt_per_K": {"300 K": -168, "600 K": -401, "900 K": -354}, "undoped_seebeck_coefficient_by_axis_microvolt_per_K": {"a": {"300 K": -604, "600 K": -345, "900 K": -240}, "c": {"300 K": 672, "600 K": null, "900 K": null}}, "undoped_conductivity_over_relaxation_time_1e18_per_ohm_m_s": {"300 K": 4.1e-05, "600 K": 0.045, "900 K": 0.6}, "undoped_conductivity_over_relaxation_time_by_axis_1e18_per_ohm_m_s": {"a": {"300 K": 6.1e-05, "600 K": 0.066, "900 K": 0.89}, "c": {"300 K": 1.7e-06, "600 K": null, "900 K": null}}, "undoped_carriers_of_each_sign_per_cm3": {"300 K": 440000000000000.0, "600 K": 5.3e+17, "900 K": 7.7e+18}, "fermi_level_above_the_conduction_band_bottom_eV": {"300 K": [-0.11, -0.05, 0.02, 0.21], "600 K": [-0.26, -0.15, -0.02, 0.21], "900 K": [-0.29, -0.24, -0.08, 0.2]}, "conductivity_mass_in_electron_masses": {"300 K": [0.41, 0.41, 0.42, 0.51], "600 K": [0.44, 0.44, 0.45, 0.53], "900 K": [0.47, 0.47, 0.48, 0.55]}, "seebeck_mass_in_electron_masses": {"300 K": [1.9, 1.9, 1.7, 1.0], "600 K": [1.5, 1.5, 1.5, 1.1], "900 K": [1.3, 1.3, 1.3, 1.1]}, "highest_power_factor_over_relaxation_time_1e10_W_per_m_K2_s": {"300 K": 22, "600 K": 41, "900 K": 58}, "doping_at_that_power_factor_per_cm3": {"300 K": 1e+20, "600 K": 2e+20, "900 K": 3e+20}, "seebeck_coefficient_at_that_power_factor_microvolt_per_K": {"300 K": -168, "600 K": -172, "900 K": -172}, "gap_of_these_bands_eV": 0.6}, "ground_state": {"method": "r²SCAN+rVV10", "program": "dft", "energy_above_hull_meV_per_atom": 0, "magnetic_order": "none"}, "notes_on_the_results": {"notes": ["The bands are r²SCAN's, corrected by a fit to HSE06's own levels at 38 k-points. Near the edges the fit misses a point that is left out of it by about 1 meV, on average.", "The bands have a gap of 0.60 eV, against a gap of 0.54 eV in r²SCAN with spin–orbit coupling. HSE06 places f bands only roughly, so these results would be unreliable if the narrow f bands of La lay near a band edge, which this calculation doesn't tell.", "Within 0.3 eV of their bottom, the conduction bands have minima at the zone-boundary point k = (0.5, 0, 0.5) (3 valleys). Here k is in the reciprocal axes of the conventional cell. Valleys with a barrier of under 15 meV between them count as one. Where two bands cross, the interpolation can make the crossing look like a valley.", "The sums count the calculated bands' states within 1.2 eV of the band edges, with BoltzTraP2's limit on the Fermi function's argument (fd._FD_XMAX) set to 60. For the second set, our script finds the mean squared velocity at each energy in bins of 0.005 meV, on up to eight randomly shifted k-meshes.", "BoltzTraP2 interpolated the bands from 1,187 k-points that symmetry leaves distinct, and misses further points near the edges by about 1 meV. The crystal's lattice planes lie up to 10.8 Å apart, so each k-point near a band edge was put on a line of 16 across the zone, at right angles to those planes. As a check, the sums were repeated with lines of half as many, and with a Fourier series that is smoother from one line to the next, each time with other random shifts. That changes the given tables of Seebeck coefficients and conductivities by 2% or less, with a coefficient's size taken as at least 86 μV/K and at most 500. The values along an axis are null wherever it conducts under 2% as well as the best, since the fit's errors of a few meV can exceed the bands' own dispersion along it.", "The undoped crystal's own electrons and holes change the coefficient by 10 μV/K or more up to 10¹⁸ per cm³ at 600 K and up to 10¹⁹ at 900 K, and the second set's often at heavier doping and lower temperature too. Those values hang on the gap, and on giving electrons and holes the same relaxation time.", "The values without an axis are for grains of all orientations side by side. It can conduct under 5% as well along c as it does at best, so the coefficient there is of little use, and a few carriers of the other sign can set it.", "The remaining notes are on the crystal's structure and ground state.", "At its size, the gap in r²SCAN+rVV10 is typically 20 to 40% too narrow, by our tests, and can be under half the real one."]}, "run_times": {"this_property": ["r²SCAN single point, 2 runs (5 atoms): 6 s (50 k-points) and 8 s (338 k-points) on 4 vCPUs (AMD EPYC).", "r²SCAN single point with band energies, 2 runs (5 atoms, 121 k-points): 9 s (bands at 95 k-points) and 9 s (bands at 34 k-points) on 4 vCPUs (AMD EPYC).", "r²SCAN+SOC single point with band energies, 4 runs (5 atoms, 98 k-points): from 10 s (bands at 42 k-points) to 39 s (bands at 143 k-points) on 16 vCPUs (Intel Xeon), summing to 90 s.", "r²SCAN+SOC single point with band energies, 3 runs (5 atoms, 98 k-points): from 22 s (bands at 8 k-points) to 30 s (bands at 18 k-points) on 4 vCPUs (Intel Xeon), summing to 82 s.", "Gaussian-process model of a hybrid's correction to the bands, 3 runs: 1 to 2 s each on 4 vCPUs (AMD EPYC), summing to 5 s.", "HSE06+SOC single point with band energies, 2 runs (5 atoms, 49 k-points, light settings): 2.3 min (bands at 18 k-points) and 2.3 min (bands at 12 k-points) on 16 vCPUs (Intel Xeon).", "r²SCAN+SOC single point with band energies, 5 runs (5 atoms, 98 k-points): from 37 s (bands at 161 k-points) to 41 s (bands at 162 k-points) on 16 vCPUs (Intel Xeon), summing to 3.2 min.", "BoltzTraP2, band interpolation and Boltzmann transport, 3 runs (5 atoms, 4 bands): from 9 s (599 irreducible k-points) to 17 s (1,187 irreducible k-points) on 4 vCPUs (AMD EPYC), summing to 38 s.", "BoltzTraP2, band interpolation and search for valleys (5 atoms, 4 bands, 387 irreducible k-points): 4 s on 4 vCPUs (AMD EPYC).", "Together these used 2.7 vCPU-hours."]}}